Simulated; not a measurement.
{"formula": "Mo3Cr", "space_group": "Cmmm", "property": "Bader charges", "method": {"name": "r²SCAN, with Bader's analysis of the density", "program": "our DFT code", "known_error": "In our tests on over 100 crystals, our DFT code's and VASP's mean charges of an element differed by 0.01 e in the median, and by about 0.3 e at most, in perchlorates, where our DFT code's match a calculation with all the electrons."}, "notes": ["Sites are numbered by element in the order of the structure's list, and are given only where an element's atoms differ by 0.05 e or more.", "A Bader charge is not an oxidation state: in a salt it's usually smaller, and in an alloy it also counts how the atoms share the space.", "Our own script averages the atoms' charges, and gives any maximum of the density on a bond between two like atoms of a non-metal or metalloid to those atoms.", "Electrons between the atoms, as in an electride, count as an atom's unless the density has a maximum there.", "The remaining notes are on the crystal's structure and ground state.", "r²SCAN puts the magnetic metals Cr, Fe and Co too low in energy beside many of their compounds, so one that has been made can seem unstable, most of all where that element is among its competing phases.", "r²SCAN can give a metal moments that are too large, or that the real one lacks, and can choose the wrong order."], "structure": {"cell": {"a": 3.121, "b": 4.39, "c": 8.778}, "sites": [["Mo", "2a", 0, 0, 0], ["Mo", "4l", 0, 0.5, 0.2552], ["Cr", "2d", 0, 0, 0.5]], "relaxed_in": "r²SCAN", "starting_structure": "a calculated one from the Alexandria database"}, "values": {"mean_charges_e": {"Mo": -0.08, "Cr": 0.23}, "charges_of_unlike_sites_e": {"Mo1": 0.01, "Mo2": -0.12}, "mean_basin_volumes_Å3": {"Mo": 15.8, "Cr": 12.6}}, "ground_state": {"method": "r²SCAN", "program": "our DFT code", "energy_above_hull_meV_per_atom": 82, "magnetic_order": "antiferromagnetic"}, "run_times": {"this_property": ["Our DFT code, r²SCAN single point with Bader charges (8 atoms, 704 k-points, spin-polarised): 32 s on 16 vCPUs (Intel Xeon)."]}}